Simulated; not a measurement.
{"series": "AlCl3* + CuI* → AlCl3I* + Cu*, on the clean faces of conductors", "what_changes": "the face", "about": "These values are gathered from the members' own records, and the series may have further members that aren't given here. A pair of members is compared in the methods that have both. The methods disagree on it if two put it in opposite orders, each by more than any stated margin, and it's otherwise too close to tell if one is within that margin. Signs are counted likewise. A percentage is null where the mean size is within the margin. Agreement between methods doesn't show that they're right.", "quantities": [{"quantity": "the reaction's energy, in eV", "methods_and_checks": ["Plane-wave PAW DFT. rev-vdW-DF2 made the structures and vibrations, from starts that learned potentials proposed, and r²SCAN+rVV10, optB88-vdW and RPBE are single points on those structures. optB88-vdW is close kin to rev-vdW-DF2, so their agreement shows little, and RPBE has no dispersion, so it binds large fragments too weakly. A star marks what is adsorbed. Each fragment is alone in its cell on a clean face, where a film that grows is crowded and rough. Energies are electronic, with no zero-point energy unless they say so. Against 9 binding energies of H, O and small molecules on Ru, Rh and Ir, derived from measurements, the mean absolute error was 0.33 eV (29% of the mean size) in rev-vdW-DF2, 0.49 (43%) in r²SCAN+rVV10, 0.33 (29%) in optB88-vdW and 0.29 (25%) in RPBE. In rev-vdW-DF2, all of them were too strong. RPBE's error is mostly that of NH₃ and two alkanes, which it binds too weakly or not at all. In rev-vdW-DF2, 7 differences between them of over 0.2 eV (0.61 on average) were 25% off, and 100% had the right sign. So rev-vdW-DF2 missed our pass mark (0.2 eV and 25%, with differences under 50% off and 85% right in sign). Trends between faces are barely tested. No measured case had a halogen, a precursor or a large ligand, or was on Mo or a compound. In all 26 whole reactions that were checked against tabulated enthalpies (of metal halides, carbonyls and RuO₄), all four methods put the way from the gaseous precursor to the film too far uphill, by a mean 1.6 to 1.9 eV a molecule (47% to 57% of the mean size). Their spread doesn't show this error, and how it's shared among the steps is unknown."], "members": [{"member": "η₂-CuAl(001)", "rev-vdW-DF2": 0.64, "r²SCAN+rVV10": 0.9, "optB88-vdW": 0.59, "RPBE": 0.91}, {"member": "θ-CuAl₂(001)", "note": "Cu* moves distant atoms of the slab by up to 0.63 Å, so its energy may include a change of the face itself.", "rev-vdW-DF2": 0.39, "r²SCAN+rVV10": 0.24, "optB88-vdW": 0.37, "RPBE": 0.62}, {"member": "θ-CuAl₂(101)", "rev-vdW-DF2": 0.57, "r²SCAN+rVV10": 0.81, "optB88-vdW": 0.55, "RPBE": 0.76}], "agreement": {"margin": 0.05, "all methods but RPBE": {"on_each_member's_sign": {"agree": 3, "disagree": 0}, "on_each_pair's_order": {"agree": 2, "disagree": 0, "too_close_to_tell": 1}}, "all methods": {"on_each_member's_sign": {"agree": 3, "disagree": 0}, "on_each_pair's_order": {"agree": 2, "disagree": 0, "too_close_to_tell": 1}}, "r²SCAN+rVV10 against rev-vdW-DF2": {"on_each_member's_sign": {"agree": 3, "disagree": 0}, "on_each_pair's_order": {"agree": 3, "disagree": 0}, "mean_difference": 0.117, "mean_absolute_difference_as_percent_of_the_mean_size": 40.6, "mean_absolute_difference_in_changes_between_members_as_percent_of_their_mean_size": 164.0}, "optB88-vdW against rev-vdW-DF2": {"on_each_member's_sign": {"agree": 3, "disagree": 0}, "on_each_pair's_order": {"agree": 2, "disagree": 0, "too_close_to_tell": 1}, "mean_difference": -0.03, "mean_absolute_difference_as_percent_of_the_mean_size": 5.6, "mean_absolute_difference_in_changes_between_members_as_percent_of_their_mean_size": 12.0}, "RPBE against rev-vdW-DF2": {"on_each_member's_sign": {"agree": 3, "disagree": 0}, "on_each_pair's_order": {"agree": 3, "disagree": 0}, "mean_difference": 0.23, "mean_absolute_difference_as_percent_of_the_mean_size": 43.1, "mean_absolute_difference_in_changes_between_members_as_percent_of_their_mean_size": 32.0}}}, {"quantity": "the barrier, as the rise from the reactants to the highest of them, the top and the products, in eV", "methods_and_checks": ["Plane-wave PAW DFT. rev-vdW-DF2 made the structures and vibrations, from starts that learned potentials proposed, and r²SCAN+rVV10, optB88-vdW and RPBE are single points on those structures. optB88-vdW is close kin to rev-vdW-DF2, so their agreement shows little, and RPBE has no dispersion, so it binds large fragments too weakly. A star marks what is adsorbed. Each fragment is alone in its cell on a clean face, where a film that grows is crowded and rough. Energies are electronic, with no zero-point energy unless they say so. Against 15 barriers of small molecules on Ru, Rh, Ir and NiAl, derived from measurements (three are those of functionals that match molecular beams, one of them RPBE), the mean absolute error was 0.41 eV (46% of the mean size) in rev-vdW-DF2, 0.50 (55%) in r²SCAN+rVV10, 0.35 (39%) in optB88-vdW and 0.16 (18%) in RPBE. On average rev-vdW-DF2 put the 7 from the gas 0.56 eV (77%) too low, the 5 splittings on the surface 0.29 eV (31%) too low and the 3 recombinations 0.28 eV (22%) too high. In rev-vdW-DF2, 29 differences between them of over 0.2 eV (0.87 on average) were 58% off, and 86% had the right sign. So rev-vdW-DF2 missed our pass mark (0.2 eV and 25%, with differences under 50% off and 85% right in sign). RPBE met it. Trends between faces are barely tested. No measured case had a halogen, a precursor or a large ligand, or was on Mo or a silicide. In all 26 whole reactions that were checked against tabulated enthalpies (of metal halides, carbonyls and RuO₄), all four methods put the way from the gaseous precursor to the film too far uphill, by a mean 1.6 to 1.9 eV a molecule (47% to 57% of the mean size). Their spread doesn't show this error, and how it's shared among the steps is unknown."], "members": [{"member": "η₂-CuAl(001)", "rev-vdW-DF2": 1.55, "r²SCAN+rVV10": 1.75, "optB88-vdW": 1.5, "RPBE": 1.69}, {"member": "θ-CuAl₂(001)", "note": "Cu* moves distant atoms of the slab by up to 0.63 Å, so its energy may include a change of the face itself.", "rev-vdW-DF2": 0.77, "r²SCAN+rVV10": 0.68, "optB88-vdW": 0.77, "RPBE": 0.97}, {"member": "θ-CuAl₂(101)", "note": "On the lowest proposed path DFT couldn't converge this step's saddle, so the barrier is only an estimate, which may be too high or too low. Further bonds part past its top.", "rev-vdW-DF2": 0.78, "r²SCAN+rVV10": 1.01, "optB88-vdW": 0.74, "RPBE": 0.96}], "agreement": {"margin": 0.05, "all methods but RPBE": {"on_each_member's_sign": {"agree": 3, "disagree": 0}, "on_each_pair's_order": {"agree": 2, "disagree": 0, "too_close_to_tell": 1}}, "all methods": {"on_each_member's_sign": {"agree": 3, "disagree": 0}, "on_each_pair's_order": {"agree": 2, "disagree": 0, "too_close_to_tell": 1}}, "r²SCAN+rVV10 against rev-vdW-DF2": {"on_each_member's_sign": {"agree": 3, "disagree": 0}, "on_each_pair's_order": {"agree": 2, "disagree": 0, "too_close_to_tell": 1}, "mean_difference": 0.113, "mean_absolute_difference_as_percent_of_the_mean_size": 16.8, "mean_absolute_difference_in_changes_between_members_as_percent_of_their_mean_size": 41.0}, "optB88-vdW against rev-vdW-DF2": {"on_each_member's_sign": {"agree": 3, "disagree": 0}, "on_each_pair's_order": {"agree": 2, "disagree": 0, "too_close_to_tell": 1}, "mean_difference": -0.03, "mean_absolute_difference_as_percent_of_the_mean_size": 2.9, "mean_absolute_difference_in_changes_between_members_as_percent_of_their_mean_size": 6.4}, "RPBE against rev-vdW-DF2": {"on_each_member's_sign": {"agree": 3, "disagree": 0}, "on_each_pair's_order": {"agree": 2, "disagree": 0, "too_close_to_tell": 1}, "mean_difference": 0.173, "mean_absolute_difference_as_percent_of_the_mean_size": 16.8, "mean_absolute_difference_in_changes_between_members_as_percent_of_their_mean_size": 7.7}}}]}